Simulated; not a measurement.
{"formula": "LiTiP2O7", "space_group": "P2_1", "property": "refractive index and optical absorption", "method": {"name": "r²SCAN+U by independent particles, moved to HSE06's gap, without excitons, local fields, phonons or spin–orbit coupling", "program": "dft", "known_error": "We have no test on magnets, and in our tests on 54 other crystals with direct gaps over 1.2 eV, it missed the refractive index measured below the gap by 3% on average."}, "notes": ["In a magnet one shift for all transitions is crude, and those within an ion's own shell, which colour many such crystals, are missing.", "The onsets share the error of HSE06's gap. In our tests on seven magnetic oxides of Ti or V, HSE06's gap was 0.9 to 2.2 eV wider than the measured one.", "Coordinates of k are in the reciprocal axes of the conventional cell.", "The remaining notes are on the crystal's structure and ground state.", "r²SCAN+U can choose the wrong magnetic order, or give one to a crystal that really has none.", "A U can give moments to a compound with one d electron that really has none, as it does the metal SrVO₃, and VO₂, whose ions really pair."], "caution": "Some of these results are doubtful; see the notes after them.", "structure": {"cell": {"a": 4.912, "b": 8.226, "c": 7.006, "beta": 108.48}, "sites": [["Li", "2a", 0.1714, 0, 0.1648], ["Ti", "2a", 0.2077, 0.3575, 0.2272], ["P", "2a", 0.2183, 0.068, 0.5818], ["P", "2a", 0.4062, 0.6785, 0.0295], ["O", "2a", 0.039, 0.5259, 0.3524], ["O", "2a", 0.1328, 0.1548, 0.3806], ["O", "2a", 0.1995, 0.8211, 0.9898], ["O", "2a", 0.2493, 0.5166, 0.0093], ["O", "2a", 0.3893, 0.182, 0.0946], ["O", "2a", 0.404, 0.2003, 0.7395], ["O", "2a", 0.4012, 0.9201, 0.5808]], "relaxed_in": "r²SCAN+U (U = 1.4 eV on Ti)", "starting_structure": "a calculated one from the Materials Project"}, "values": {"refractive_index_at_long_wavelengths": 1.64, "electronic_permittivity": 2.7, "refractive_index_at_589_nm": 1.66, "refractive_index_at_589_nm_by_polarisation": {"at 42° from c": 1.64, "along b": 1.67, "at 24° from a": 1.67}, "birefringence_at_long_wavelengths": 0.029, "birefringence_at_589_nm": 0.032, "abbe_number": 49, "onset_of_direct_absorption_at_1_per_μm_eV": 3.41, "onset_above_band_gap_eV": 0.23, "onset_of_direct_absorption_at_10_per_μm_eV": 5.95, "direct_absorption_at_589_nm_per_μm": 0, "efficiency_of_an_ideal_solar_cell_0.5_μm_thick_by_direct_absorption_percent": 0.8}, "ground_state": {"method": "r²SCAN+U", "program": "dft", "energy_above_hull_meV_per_atom": 0, "magnetic_order": "ferromagnetic", "kind_of_order_is_decided_in_this_method": false}, "notes_on_the_results": {"notes": ["Every transition is moved up by 1.16 eV, which makes the least direct gap 3.19 eV, as in HSE06. That is also its band gap.", "The transition across r²SCAN+U's least direct gap, at the zone-boundary point k = (0, 0, 0.5), is forbidden or nearly so: its Kane energy 2|p|²/m is under 0.01 eV. No transition at that point up to 3.0 eV higher has a mean Kane energy of 1 eV.", "Some polarisation reaches 1 per μm at 3.39 eV, but from 3.45 to 4.80 eV none does, and only at 5.76 eV do they all. The first polarisation lies along b and the last perpendicular to the ab plane, 90° apart. In between, the strongest absorption falls back to 0.00 per μm, at 3.78 eV.", "Up to 10 eV, the mean ε₂, smoothed, has peaks of 0.70 at 6.0 eV, 1.4 at 6.6 eV, 1.3 at 7.2 eV and 2.0 at 9.2 eV.", "Sunlight (AM1.5G) offers 1.1 mA/cm² above the band gap of 3.19 eV, of which a film 500 nm thick on a mirror, with no reflection at its front, absorbs 0.3. With only the radiative loss of a perfect absorber with that gap, a film's efficiency would be 0.8%.", "A weaker band lies below the main absorption, and the onset at 1 per μm may be either's.", "The remaining notes are on the crystal's structure and ground state.", "The magnetic order is undecided, since the lowest states are too close to rank with confidence.", "The gap depends on the order: in r²SCAN+U and on the same k-points, another state, with opposed spins and no net moment, has a gap that is 0.12 eV wider."]}, "run_times": {"this_property": ["HSE06 single point with band energies (22 atoms, 36 k-points, bands at 7 k-points, spin-polarised): 87 s on 16 vCPUs (AMD EPYC).", "r²SCAN+U single point with independent-particle optics, 2 runs (22 atoms, 144 k-points, spin-polarised): 86 s (1 k-point for the optics, 41 empty bands) and 17 min (71 empty bands) on 16 vCPUs (AMD EPYC).", "Together these used 5.2 vCPU-hours."]}}